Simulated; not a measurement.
{"formula": "K2NiCl2F2", "space_group": "C2/m", "property": "effective masses", "method": {"name": "r²SCAN+U without spin–orbit coupling or phonons, as the bare bands' conductivity masses, averaged over each edge's carriers at 300 K", "program": "The DFT code and BoltzTraP2 26.3.1"}, "notes": ["A carrier's mass is the harmonic mean over directions.", "The distance to the next band is the least at one k-point, among the states within 0.1 eV of the edge.", "A density-of-states mass is that of one band with both spins which would hold as many carriers.", "The moments are held in their order, which a real crystal may have lost at 300 K. Another order, even of nearly the same energy, can halve or double a heavy mass.", "Values are capped at 50 mₑ. A heavier mass is only rough, and the interpolation's noise can make it far too light.", "These masses can depend strongly on the U, and with the same U two codes differed by a quarter in one of our tests. Real carriers in such a crystal may hop as small polarons, which are left out.", "Coordinates of k are in the reciprocal axes of the conventional cell.", "The remaining notes are on the crystal's structure and ground state.", "In our tests on five chlorides and bromides, the gap in r²SCAN with a U was up to 1.5 eV too narrow. We have tested no fluoride, whose gap may be several eV too narrow.", "r²SCAN+U can choose the wrong magnetic order, or give one to a crystal that really has none."], "caution": "Some of these results are doubtful; see the notes after them.", "values": {"electron_mass_mₑ": 5.7, "electron_masses_by_direction_mₑ": {"along b": 2.4, "along c": 8.6, "normal to the bc plane": "over 50"}, "electron_density_of_states_mass_mₑ": 8.6, "effective_density_of_conduction_states_at_300_K_per_cm3": 6.3e+20, "conduction_bottom_at": "near k = (0.18, 0.23, −0.5)", "distance_to_the_next_conduction_band_of_its_spin_eV": 0.61, "distance_to_the_conduction_bottom_of_the_other_spin_eV": 1.85, "hole_mass_mₑ": 5.4, "hole_masses_by_direction_mₑ": {"along b": 4.0, "at 11° from [10−1]": 4.7, "at 25° from [101]": 10}, "hole_density_of_states_mass_mₑ": 5.2, "effective_density_of_valence_states_at_300_K_per_cm3": 2.9e+20, "valence_top_at": "near k = (1.01, 0.17, −0.48)", "distance_to_the_next_valence_band_of_its_spin_eV": 0.08, "distance_to_the_valence_top_of_the_other_spin_eV": 0.45}, "structure": {"cell": {"a": 12.541, "b": 3.737, "c": 7.002, "beta": 120.38}, "sites": [["K", "4i", 0.1806, 0, 0.7155], ["Ni", "2a", 0, 0, 0], ["Cl", "4i", 0.455, 0, 0.7263], ["F", "4i", 0.17, 0, 0.075]], "relaxed_in": "r²SCAN+U (U = 2.4 eV on Ni)", "starting_structure": "a calculated one from the Alexandria database"}, "ground_state": {"method": "r²SCAN+U", "program": "dft", "energy_above_hull_meV_per_atom": 57, "magnetic_order": "ferromagnetic", "kind_of_order_is_decided_in_this_method": false}, "notes_on_the_results": {"notes": ["Electrons, whose edge lies at a point near k = (0.18, 0.23, −0.5): 2.43 mₑ along b, 8.63 along c and 900 normal to the bc plane, with a harmonic mean of 5.68. Their density-of-states mass, that of one band with both spins which would hold as many carriers as all their valleys do, is 8.60 mₑ. At the edge's own wavevector, the next band of its spin lies 0.82 eV higher. Among the states within 0.1 eV of the edge, that vertical distance falls to about 0.61 eV. The other spin's edge lies about 1.85 eV higher.", "HSE06 puts the valence top at zone-boundary point k = (1, 0, 0), so the holes' masses may differ from these.", "The remaining notes are on the crystal's structure and ground state.", "The magnetic order is undecided, since the lowest states are too close to rank with confidence.", "The gap depends on the order: in r²SCAN+U and on the same k-points, another state, with opposed spins and no net moment, has a gap that is 0.07 eV wider."], "on_the_method": {"known_error": "We have no test on magnets or on bands as narrow as its electrons' and holes', whose masses depend strongly on the functional and the U, and whose real carriers often hop as small polarons."}}, "run_times": {"this_property": ["r²SCAN+U single point with band energies, 6 runs (7 atoms, 300 k-points, spin-polarised): from 9 s (bands at 264 k-points) to 25 s (bands at 320 k-points) on 16 vCPUs, summing to 93 s.", "BoltzTraP2, band interpolation and Boltzmann transport (7 atoms, 5 bands, 638 irreducible k-points): 8 s on 4 vCPUs (AMD EPYC).", "Together these used 25 vCPU-minutes."]}}